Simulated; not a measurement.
{"formula": "Ac2PtO4", "space_group": "Cmce", "property": "relaxed structure and formation energy", "method": {"name": "r²SCAN", "program": "dft", "known_error": "On oxides and halides in our tests, it missed measured formation enthalpies by 0.07 eV per atom and volumes by 1% on average."}, "notes": ["A learned potential took the relaxation's first steps, and DFT finished it. No distortion of lower symmetry was looked for, except any that an order of spins or orbitals brings, so the crystal may be unstable against one.", "The values with spin–orbit coupling rest on a further run, with no atom moved. All the others leave it out.", "The hull is built from a list of measured and predicted phases of these elements, in the same method. Most of those were relaxed by a learned potential and then loosely by DFT, which in a few left the potential's cell as it was.", "In our tests the cohesive energies of 22 transition metals missed by 0.4 eV per atom on average, and a compound carries its elements' errors in proportion.", "A label such as O1 counts that element's sites, in the structure's order.", "The formation energy is relative to fcc Pt, fcc Ac and O₂ molecules.", "Our list of phases has no other structure of this formula, so none was compared.", "Actinium has no stable isotope, so this crystal is radioactive."], "caution": "Some of these results are doubtful; see the notes after them.", "structure": {"cell": {"a": 13.671, "b": 5.817, "c": 5.816}, "sites": [["Pt", "4a", 0, 0, 0], ["Ac", "8d", 0.3478, 0, 0], ["O", "8e", 0.25, 0.2451, 0.25], ["O", "8f", 0, 0.205, 0.705]], "relaxed_in": "r²SCAN", "before_relaxation": {"source": "a calculated one from the Alexandria database", "space_group": "Cmce", "cell": {"a": 13.797, "b": 5.852, "c": 5.851}, "sites": [["Pt", "4a", 0, 0, 0], ["Ac", "8d", 0.3467, 0, 0], ["O", "8e", 0.25, 0.245, 0.25], ["O", "8f", 0, 0.1972, 0.6972]]}}, "values": {"formation_energy_eV_per_atom": -2.745, "energy_above_hull_meV_per_atom": 32, "cohesive_energy_eV_per_atom": 6.19, "band_gap_eV": 0.64, "gap_is_direct": false, "least_direct_gap_eV": 0.65, "density_g_per_cm3": 10.24, "volume_Å3_per_atom": 16.52, "magnetic_order": "none", "formation_energy_with_spin_orbit_eV_per_atom": -2.74, "band_gap_with_spin_orbit_eV": 0.56, "least_direct_gap_with_spin_orbit_eV": 0.56, "dimensions_of_bonding": 3, "is_polar": false, "nearest_neighbours_Å": {"Pt–O": 2.09, "Ac–O": 2.44}, "neighbours": {"Pt": "4 O at 2.09 Å [PtO₄ square]", "Ac": "8 O (6 at 2.44 to 2.68 and 2 at 3.20 Å) [distorted AcO₈ cube]", "O1": "4 Ac (2 at 2.44 and 2 at 2.47 Å)", "O2": "2 Pt at 2.09 Å (160° apart) and 4 Ac (2 at 2.68 and 2 at 3.20 Å)"}, "shortest_distances_of_other_pairs_Å": {"Pt–Ac": 3.58, "Ac–Ac": 3.95}, "lowest_mixture_of_other_formulas": [{"formula": "Ac4PtO7", "space_group": "C2/m", "share_of_atoms": 0.762, "formation_energy_eV_per_atom": -3.129, "structure_is_from": "Alexandria"}, {"formula": "AcPt2O4", "space_group": "I4_1/a", "share_of_atoms": 0.222, "formation_energy_eV_per_atom": -1.769, "structure_is_by_analogy": true}, {"formula": "Pt", "share_of_atoms": 0.016}], "energy_above_that_mixture_meV_per_atom": 32}, "notes_on_the_results": {"notes": ["With a gap as narrow as this crystal's, r²SCAN can put the wrong valley lowest, as it does in Ge.", "Through its 4 O, Pt shares edges with 8 Ac, and corners with 4 Pt (Pt–O–Pt 160°). Through its 8 O, Ac shares a face with 1 Ac, edges with 4 Pt and 8 Ac, and corners with 4 Ac.", "No moments survive from a start with parallel spins.", "The band gap is indirect, from Γ to a point near k = (0.5, 0, 0). At their nearest, the two edges' k-points lie 0.23 Å⁻¹ apart. The least direct gap lies at Γ. Here k is in the reciprocal axes of the conventional cell.", "In our tests on compounds of Rh, Ir, Pd, Pt or Au with oxygen or a halogen, so narrow a gap in r²SCAN was typically 45 to 65% narrower than HSE06's, which may itself be too wide."]}, "run_times": {"relaxation_and_ground_state": ["The learned potential PET-MAD, first guess at the structure, which DFT may not use (14 atoms): 11 s on 4 vCPUs (AMD EPYC).", "r²SCAN single point, 4 runs (14 atoms): from 18 s (75 k-points) to 61 s (256 k-points) on 4 vCPUs (Intel Xeon), summing to 2.9 min.", "r²SCAN relaxation (14 atoms, 96 k-points, 7 steps): 49 s on 16 vCPUs (Intel Xeon).", "r²SCAN single point with band energies (14 atoms, 120 k-points, bands at 115 k-points): 27 s on 16 vCPUs (Intel Xeon).", "r²SCAN single point with band energies, 2 runs (14 atoms, 120 k-points): 33 s (bands at 15 k-points) and 48 s (bands at 37 k-points) on 4 vCPUs (Intel Xeon).", "r²SCAN+SOC single point with band energies (14 atoms, 75 k-points, bands at 10 k-points): 78 s on 16 vCPUs (Intel Xeon).", "Together these used 59 vCPU-minutes."]}}